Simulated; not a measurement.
{"formula": "Sr2PdCu3Sn4", "space_group": "P-4m2", "property": "optical response and colour of a metal", "method": {"name": "r²SCAN", "program": "dft", "known_error": "In our tests on 21 metals, its reflectance near 633 nm missed the measured one by 4 percentage points in the median, but by 19 to 28 in copper, TiN and AuAl₂, and in an earlier test by 38 in VN."}, "notes": ["The spectrum is that of independent particles, without local fields or spin–orbit coupling. The free electrons' damping isn't calculated, but taken as 0.1 eV. The transitions between bands are smeared by 0.1 eV, and their lifetimes, which would smooth peaks and dips, are left out.", "A reflectance is a flat surface's at normal incidence, and the colour is that of its mirror reflection in daylight. They and ε are means over polarisations. The film is free-standing and has that mean ε, and the sunlight is AM1.5G. The sphere is far smaller than the wavelength, and a value for a range is a mean over photon energy. The dip is the lowest clear local minimum from 390 to 750 nm, and its place is only rough.", "r²SCAN puts the filled d bands of Cu too high, so any transitions from them begin too low, in a true metal by some tenths of an eV.", "The lowest plasmon is taken as the first energy at which ε₁ rises through zero with an ε₂ under 2, or under 5 if that zero is sharp. The strongest peak of energy loss can lie far higher. Over 8 eV ε₁ often grazes zero, so the plasmon can be many eV wide, and another zero could have counted. Its energy hasn't been tested against measurement."], "values": {"unscreened_plasma_energy_of_free_electrons_eV": 5.21, "least_unscreened_plasma_energy_over_polarisations_eV": 3.24, "polarisation_of_plasmon_and_onset": "across c", "lowest_plasmon_eV": 12.21, "interband_onset_eV": null, "reflectance_percent": {"450 nm": 40, "550 nm": 57, "633 nm": 67, "650 nm": 68}, "permittivity_at_633_nm": {"ε1": -9.6, "ε2": 9.8}, "dip_in_reflectance": {"wavelength_nm": 490, "reflectance_percent": 34}, "interband_ε2": {"0.5 eV": 60, "0.75 eV": 42, "1 eV": 22, "1.25 eV": 30, "1.5 eV": 18, "2 eV": 8.9, "3 eV": 9.1, "5 eV": 6.1}, "plasmonic_quality_−ε1/ε2_at_633_nm": 0.98, "colour_CIELAB": {"L*": 79, "a*": 9, "b*": 18, "C*": 20}, "sunlight_absorbed_by_an_opaque_piece_percent": 35, "daylight_through_a_10_nm_film_percent": 48, "width_of_hyperbolic_range_eV": 0.0, "absorption_of_a_small_sphere_in_water_um2_per_um3": {"400 to 700 nm": 26, "700 to 1350 nm": 4.8}, "mean_interband_ε2_from_800_to_2500_nm": 33}, "structure": {"cell": {"a": 4.573, "c": 10.736}, "sites": [["Sr", "2g", 0, 0.5, 0.2422], ["Pd", "1a", 0, 0, 0], ["Cu", "1b", 0.5, 0.5, 0], ["Cu", "2g", 0, 0.5, 0.6326], ["Sn", "1c", 0.5, 0.5, 0.5], ["Sn", "1d", 0, 0, 0.5], ["Sn", "2g", 0, 0.5, 0.8759]], "relaxed_in": "r²SCAN", "starting_structure": "a calculated one from the Alexandria database"}, "ground_state": {"method": "r²SCAN", "program": "dft", "energy_above_hull_meV_per_atom": 31, "magnetic_order": "none"}, "notes_on_the_results": {"notes": ["The free electrons' plasma energy is 5.21 eV (6.0 across c and 3.2 along c). The plasmon is given for light polarised across c, where the crystal conducts best. That polarisation's ε₁ first rises through zero at 2.50 eV, but with an ε₂ of 7.4 that is too damped to count as a plasmon. The lowest zero that is sharp, or has little loss, is the plasmon at 12.21 eV.", "Up to 8 eV, the mean ε₂ of the transitions between bands has a local peak of 10 at 3.2 eV. For light polarised across c, the ε₂ of the transitions between bands is already over 1 at 0.3 eV, the lowest energy that is looked at, so no onset is given. A clear window, in which it stays under 1 just above the plasmon, is looked for only where the plasmon lies under 5 eV.", "At 633 nm, depending on the polarisation, it reflects 69% across c and 64% along c, a contrast of 5 points.", "Between 0.5 and 5 eV, a small sphere of it in water absorbs with its most prominent peak at 2.34 eV, where its cross-section for each volume is 43 μm² per μm³ and ε is −2.2 + 5.0i for the polarisation that absorbs most. By 5 eV that cross-section has risen further, to 88. The sphere's plasmon needs ε₁ near −3.5 and a small ε₂.", "From 2.66 eV to 4.29 eV, ε₁ is negative for one polarisation and positive for another, and that is the widest of several such stretches. But to count as hyperbolic it has to be larger in size than ε₂ in both, and no such range is 0.05 eV wide. Within that stretch it comes nearest at 3.32 eV, where ε is −2.7 + 9.4i across c and 3.0 + 10i along c."]}, "run_times": {"this_property": ["r²SCAN single point with independent-particle optics (10 atoms, 256 k-points, 128-point k-mesh for the optics, 157 bands, k·p interpolation between the k-points): 2.5 min on 4 vCPUs (AMD EPYC)."]}}